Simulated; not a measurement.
{"formula": "Y2Sc", "space_group": "Cm", "property": "relaxed structure and formation energy", "method": {"name": "r²SCAN", "program": "dft", "known_error": "On alloys and other crystals with few anions or none in our tests, it missed measured formation enthalpies by 0.05 eV per atom and volumes by 1.5% on average. Its competing phases and elements may have used any of our builds. Put on one zero, their energies agreed within 0.13 meV per atom in nine of ten, but about one magnetic run in fifty ended in another state."}, "notes": ["A learned potential took the relaxation's first steps, and DFT finished it. No distortion of lower symmetry was looked for, except any that an order of spins or orbitals brings, so the crystal may be unstable against one.", "The hull is built from a list of measured and predicted phases of these elements, in the same method. Most of those were relaxed by a learned potential and then loosely by DFT, which in a few left the potential's cell as it was.", "In our tests the cohesive energies of 22 transition metals missed by 0.4 eV per atom on average, and a compound carries its elements' errors in proportion.", "The states at the Fermi level are averaged over about 0.1 eV.", "A label such as Y1 counts that element's sites, in the structure's order.", "The formation energy is relative to hcp Y (ferromagnetic in r²SCAN, unlike the real metal; the moments lower that metal by about 40 meV per Y atom) and hcp Sc (ferromagnetic in r²SCAN, unlike the real metal; the moments lower that metal by about 40 meV per Sc atom).", "r²SCAN can give a metal moments that are too large, or that the real one lacks, and can choose the wrong order."], "caution": "Some of these results are doubtful; see the notes after them.", "values": {"formation_energy_eV_per_atom": 0.045, "energy_above_hull_meV_per_atom": 45, "cohesive_energy_eV_per_atom": 4.04, "band_gap_eV": 0.0, "states_at_fermi_level_per_eV_per_atom": 0.86, "unenhanced_sommerfeld_coefficient_mJ_per_K2_per_mol_of_atoms": 2.02, "density_g_per_cm3": 4.01, "volume_Å3_per_atom": 30.75, "magnetic_order": "ferromagnetic", "kind_of_order_is_decided_in_this_method": false, "net_moment_μB_per_formula_unit": 2.06, "dimensions_of_bonding": 3, "is_polar": true, "nearest_neighbours_Å": {"Y–Sc": 3.4, "Sc–Sc": 3.44, "Y–Y": 3.47}, "neighbours": {"Y1": "5 Sc (3 at 3.48 and 2 at 3.52 Å) and 7 Y at 3.50 to 3.55 Å [anticuboctahedron]", "Y2": "8 Y at 3.47 to 3.56 Å and 4 Sc (2 at 3.53 and 2 at 3.62 Å) [anticuboctahedron]", "Y3": "3 Sc (2 at 3.46 and 1 at 3.59 Å) and 9 Y (1 at 3.47, 4 at 3.54 and 4 at 3.55 Å) [anticuboctahedron]", "Y4": "4 Sc (1 at 3.40, 2 at 3.45 and 1 at 3.56 Å) and 8 Y (2 at 3.50, 4 at 3.54 and 2 at 3.56 Å) [anticuboctahedron]", "Sc1": "4 Sc (2 at 3.44 and 2 at 3.54 Å) and 8 Y at 3.45 to 3.59 Å [anticuboctahedron]", "Sc2": "8 Y at 3.40 to 3.62 Å and 4 Sc (2 at 3.44 and 2 at 3.54 Å) [anticuboctahedron]"}, "lowest_mixture_of_other_formulas": [{"formula": "Y", "share_of_atoms": 0.667}, {"formula": "Sc", "share_of_atoms": 0.333}], "energy_above_that_mixture_meV_per_atom": 45}, "structure": {"cell": {"a": 12.925, "b": 3.537, "c": 8.35, "beta": 104.79}, "sites": [["Y", "2a", 0, 0, 0], ["Y", "2a", 0.0517, 0, 0.6049], ["Y", "2a", 0.3276, 0, 0.6683], ["Y", "2a", 0.669, 0, 0.3257], ["Sc", "2a", 0.3862, 0, 0.2703], ["Sc", "2a", 0.7246, 0, 0.9495]], "relaxed_in": "r²SCAN", "before_relaxation": {"source": "a calculated one from the Alexandria database", "space_group": "Cm", "cell": {"a": 12.595, "b": 3.551, "c": 8.224, "beta": 102.82}, "sites": [["Y", "2a", 0, 0, 0], ["Y", "2a", 0.0513, 0, 0.6027], ["Y", "2a", 0.3283, 0, 0.6695], ["Y", "2a", 0.6716, 0, 0.3245], ["Sc", "2a", 0.3873, 0, 0.2676], ["Sc", "2a", 0.7233, 0, 0.9474]]}}, "notes_on_the_results": {"notes": ["Another structure of this formula, one from Alexandria in space group C2/m, lies 12 meV per atom below the crystal. That structure has a formation energy of 0.032 eV per atom and 30.6 Å³ per atom, and is listed with 6 atoms in its primitive cell. On its own mesh of k-points, that structure's gap is zero in r²SCAN.", "The magnetic order is undecided, since the lowest states are too close to rank with confidence."]}, "run_times": {"relaxation_and_ground_state": ["The learned potential PET-MAD, first guess at the structure, which DFT may not use (6 atoms): 12 s on 4 vCPUs (AMD EPYC).", "r²SCAN single point, 24 runs (6 atoms): from 16 s (200 k-points, light settings) to 3.0 min (200 k-points, spin-polarised, light settings) on 4 vCPUs, summing to 23 min.", "r²SCAN single point, 27 runs (spin-polarised): from 15 s (12 atoms, 100 k-points, light settings) to 1.9 min (24 atoms, 50 k-points, light settings) on 16 vCPUs, summing to 14 min.", "r²SCAN relaxation, 3 runs (spin-polarised, 5 steps): from 30 s (6 atoms, 225 k-points) to 68 s (12 atoms, 108 k-points) on 16 vCPUs (AMD EPYC), summing to 2.4 min.", "r²SCAN single point with band energies (6 atoms, 480 k-points, bands at 314 k-points, spin-polarised): 43 s on 16 vCPUs (AMD EPYC).", "Together these used 6.1 vCPU-hours."]}}